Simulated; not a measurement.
{"formula": "Sr2PtZrO6", "space_group": "Fm-3m", "property": "effective masses", "method": {"name": "r²SCAN without spin–orbit coupling or phonons, as the bare bands' conductivity masses, averaged over each edge's carriers at 300 K", "program": "The DFT code and BoltzTraP2 26.3.1", "known_error": "We have no test on the edges of a gap that may lie between d levels, whose masses depend strongly on the functional."}, "notes": ["The distance to the next band is the least at one k-point, among the states within 0.1 eV of the edge.", "Spin–orbit coupling on its heavy atoms can change the masses markedly.", "The remaining notes are on the crystal's structure and ground state.", "In our tests on compounds of Rh, Ir, Pd, Pt or Au with oxygen or a halogen, the gap in r²SCAN was typically 30 to 50% narrower than HSE06's, which may itself be too wide.", "With spin–orbit coupling a gap in r²SCAN is usually too narrow, so it needn't be nearer the real one than the gap without."], "structure": {"cell": {"a": 8.078}, "sites": [["Sr", "8c", 0.25, 0.25, 0.25], ["Pt", "4a", 0, 0, 0], ["Zr", "4b", 0.5, 0.5, 0.5], ["O", "24e", 0.246, 0, 0]], "relaxed_in": "r²SCAN", "starting_structure": "a calculated one from the Alexandria database"}, "values": {"electron_mass_mₑ": 0.45, "electron_density_of_states_mass_mₑ": 4.1, "effective_density_of_conduction_states_at_300_K_per_cm3": 2.1e+20, "conduction_bottom_at": "Γ", "distance_to_the_next_conduction_band_eV": 0.0, "hole_mass_mₑ": 1.9, "hole_density_of_states_mass_mₑ": 10, "effective_density_of_valence_states_at_300_K_per_cm3": 8.2e+20, "valence_top_at": "X", "distance_to_the_next_valence_band_eV": 0.0}, "ground_state": {"method": "r²SCAN", "program": "dft", "energy_above_hull_meV_per_atom": 0, "magnetic_order": "none"}, "notes_on_the_results": {"notes": ["The conduction band comes within 0.02 eV of its bottom at X too.", "Two bands meet at the conduction bottom.", "Two bands meet at the valence top."]}, "run_times": {"this_property": ["r²SCAN single point with band energies, 3 runs (10 atoms, 4×4×4 k-mesh): from 5 s (bands at 1 k-point) to 13 s (bands at 130 k-points) on 4 vCPUs (AMD EPYC), summing to 26 s.", "r²SCAN single point with band energies, 4 runs (10 atoms, 4×4×4 k-mesh): from 7 s (bands at 247 k-points) to 14 s (bands at 320 k-points) on 16 vCPUs (AMD EPYC), summing to 40 s.", "BoltzTraP2, band interpolation and Boltzmann transport (10 atoms, 4 bands, 607 irreducible k-points): 26 s on 4 vCPUs (Intel Xeon).", "Together these used 14 vCPU-minutes."]}}